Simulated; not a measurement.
{"formula": "Sc2ZrAuN", "space_group": "P4/mmm", "property": "orbital make-up of the electronic states", "method": {"name": "r²SCAN, with Löwdin's projections of the states", "program": "our DFT code", "known_error": "In our tests on 61 crystals, our DFT code and VASP agreed within 0.05 eV on a centre and 1 point on a share nine times in ten, but another choice of orbitals often changes a share by 10 to 60% of itself, and typically moves a centre by 0.1 eV, or by 0.3 for an early metal's d and 0.7 for a metal's p."}, "notes": ["Our DFT code projects the states on free atoms' orbitals, made orthogonal by Löwdin's method, and our own script averages over energy, so counts and shares are approximate.", "A shell's centre is the mean energy of the middle 80% of its filled states, over all its element's atoms, and its marks are the means around their 10% and 90% points. Its count includes its share of the bonds, so a formally empty shell has one too.", "What a shell has below the lowest energy that is counted, as in the 2s bands of N, O and F, is left out, so its count can be short.", "Energies are from the Fermi level, and states are counted down to −12 eV. A shell may have gaps between its marks, so its centre is a mean and needn't be a level. Weight in a distant band can pull a mark far out, and the centre too.", "Densities of states are of both spins, and are converged to about 5%, except beside narrow peaks and in dips. Those at the Fermi level are averaged over about 0.1 eV, so beside a steep edge they take in its tail.", "The rest of the states lies in shells that aren't named, such as most elements' outer s, or in no orbital, as between the atoms. Most metals' empty p shells aren't projected on, so their neighbours' counts and shares take in part of that weight.", "The d shell of Sc is wide enough to take in part of the neighbours' states, so its weight in the filled states and at the Fermi level can be too high.", "These states are calculated without spin–orbit coupling, which would split Au 5d."], "structure": {"cell": {"a": 4.366, "c": 4.458}, "sites": [["Sc", "2e", 0, 0.5, 0.5], ["Zr", "1a", 0, 0, 0], ["Au", "1c", 0.5, 0.5, 0], ["N", "1b", 0, 0, 0.5]], "relaxed_in": "r²SCAN", "starting_structure": "a calculated one from the Alexandria database"}, "values": {"filled_shells": {"Sc 3d": {"electrons_per_atom": 1.8, "centre_eV": -2.05, "lower_mark_eV": -5.2, "upper_mark_eV": -0.2}, "Zr 4d": {"electrons_per_atom": 2.9, "centre_eV": -2.09, "lower_mark_eV": -5.3, "upper_mark_eV": -0.2}, "Au 5d": {"electrons_per_atom": 9.5, "centre_eV": -4.59, "lower_mark_eV": -5.0, "upper_mark_eV": -4.0}, "N 2p": {"electrons_per_atom": 4.2, "centre_eV": -4.49, "lower_mark_eV": -5.8, "upper_mark_eV": -3.4}}, "states_at_the_fermi_level_per_eV_per_atom": 0.59, "mean_states_per_eV_per_atom_in_ranges_from_the_fermi_level": {"−1.5 to 0 eV": 0.68, "−0.3 to 0 eV": 0.85, "0 to 0.3 eV": 0.35, "0 to 1.5 eV": 0.54}, "shares_at_the_fermi_level_percent": {"Sc 3d": 47, "Zr 4d": 27, "Au 5d": 4, "N 2p": 1, "the rest": 21}, "states_at_the_fermi_level_per_eV_per_atom_of_its_element": {"Sc 3d": 0.7, "Zr 4d": 0.8, "Au 5d": 0.12, "N 2p": 0.024}}, "ground_state": {"method": "r²SCAN", "program": "our DFT code", "energy_above_hull_meV_per_atom": 33, "magnetic_order": "none"}, "notes_on_the_results": {"notes": ["Within 1.5 eV of the Fermi level the density of states, per eV and atom and averaged over about 0.1 eV, is highest (1.02) at +1.25 eV. Within 1.5 eV of the Fermi level it is lowest (0.29) at +0.45 eV."]}, "run_times": {"this_property": ["Our DFT code, r²SCAN single point with density of states (5 atoms, 8×8×8 k-mesh, 15×15×15 k-mesh for the density of states): 18 s on 4 vCPUs (AMD EPYC)."]}}